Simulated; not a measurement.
{"formula": "Ba2Ag6InAl", "space_group": "C2/m", "property": "plasma frequency and Fermi velocity", "method": {"name": "r²SCAN", "program": "The DFT code and BoltzTraP2 26.3.1", "known_error": "In our tests on 28 metals, its plasma frequencies missed the measured ones by 13% in the median and were mostly too high, most of all in the magnets Fe and FeSn, at 1.7 and 2.6 times the measured."}, "notes": ["BoltzTraP2 interpolated the bands from 1656 irreducible k-points. The sums over the Fermi surface are at 300 K, without spin–orbit coupling. The plasma frequency is Drude's, unscreened. All electrons are taken to have one mean free path λ, which isn't calculated. Correlations that make electrons heavier are left out."], "values": {"plasma_frequency_eV": 3.12, "rms_fermi_velocity_1e5_m_per_s": 5.13, "resistivity_times_mean_free_path_1e-16_ohm_m2": 27.2, "lowest_plasma_frequency_eV": 3.09, "highest_plasma_frequency_eV": 3.19, "resistivity_times_mean_free_path_along_best_axis_1e-16_ohm_m2": 24.6, "resistivity_times_mean_free_path_along_worst_axis_1e-16_ohm_m2": 29.7}, "structure": {"cell": {"a": 12.873, "b": 6.111, "c": 8.697, "beta": 129.54}, "sites": [["Ba", "4i", 0.2535, 0, 0.8151], ["Ag", "4i", 0.2529, 0, 0.3823], ["Ag", "8j", 0.036, 0.2506, 0.2962], ["In", "2a", 0, 0, 0], ["Al", "2d", 0, 0.5, 0.5]], "relaxed_in": "r²SCAN", "starting_structure": "a calculated one from the Alexandria database"}, "ground_state": {"method": "r²SCAN", "program": "dft", "energy_above_hull_meV_per_atom": 71, "magnetic_order": "none"}, "notes_on_the_results": {"notes": ["The plasma frequency is 3.19 eV normal to the bc plane, 3.10 along c and 3.09 along b, with a root mean square of 3.12. On their own k-mesh, these sums have 0.37 states per eV and atom at the Fermi level.", "The resistivity times λ is 24.6 × 10⁻¹⁶ Ω m² at 6° from the normal to the bc plane, 27.8 at 6° from c and 29.7 along b, with a harmonic mean of 27.2."]}, "run_times": {"this_property": ["r²SCAN single point with band energies, 8 runs (10 atoms, 180 k-points): from 15 s (bands at 82 k-points) to 40 s (bands at 320 k-points) on 16 vCPUs (AMD EPYC), summing to 3.8 min.", "BoltzTraP2, band interpolation and Boltzmann transport, 4 runs (10 atoms, 5 bands): from 4 s (82 irreducible k-points) to 18 s (1,656 irreducible k-points) on 4 vCPUs (AMD EPYC), summing to 33 s.", "Together these used 64 vCPU-minutes."]}}